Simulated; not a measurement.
{"formula": "CoFeV4O12", "space_group": "P1", "property": "effective masses", "method": {"name": "r²SCAN+U without spin–orbit coupling or phonons, as the bare bands' conductivity masses, averaged over each edge's carriers at 300 K", "program": "The DFT code and BoltzTraP2 26.3.1"}, "notes": ["A carrier's mass is the harmonic mean over directions.", "The distance to the next band is the least at one k-point, among the states within 0.1 eV of the edge.", "A density-of-states mass is that of one band with both spins which would hold as many carriers.", "The moments are held in their order, which a real crystal may have lost at 300 K. Another order, even of nearly the same energy, can halve or double a heavy mass.", "Values are capped at 50 mₑ. A heavier mass is only rough, and the interpolation's noise can make it far too light.", "These masses can depend strongly on the U, and with the same U two codes differed by a quarter in one of our tests. Real carriers in such a crystal may hop as small polarons, which are left out.", "Coordinates of k are in the reciprocal axes of the conventional cell.", "The remaining notes are on the crystal's structure and ground state.", "In our tests on oxides, the gap in r²SCAN with a U missed measured ones by 0.5 eV on average, and was about as often too wide as too narrow.", "r²SCAN+U can choose the wrong magnetic order, or give one to a crystal that really has none.", "With a U, an order of the d orbitals can distort a crystal far more than it really does."], "caution": "Some of these results are doubtful; see the notes after them.", "structure": {"cell": {"a": 5.796, "b": 6.7, "c": 6.727, "alpha": 84.06, "beta": 74.82, "gamma": 74.68}, "sites": [["Co", "1a", 0, 0, 0], ["Fe", "1a", 0.5003, 0.83, 0.1713], ["V", "1a", 0.0098, 0.5256, 0.8788], ["V", "1a", 0.4928, 0.3009, 0.2959], ["V", "1a", 0.5076, 0.708, 0.6994], ["V", "1a", 0.992, 0.1189, 0.4756], ["O", "1a", 0.0297, 0.2962, 0.9973], ["O", "1a", 0.1027, 0.951, 0.2836], ["O", "1a", 0.1973, 0.2813, 0.4395], ["O", "1a", 0.3052, 0.5446, 0.7326], ["O", "1a", 0.3907, 0.8798, 0.8894], ["O", "1a", 0.4723, 0.5317, 0.1805], ["O", "1a", 0.5294, 0.8239, 0.4699], ["O", "1a", 0.6106, 0.1106, 0.1239], ["O", "1a", 0.6951, 0.266, 0.459], ["O", "1a", 0.8032, 0.5608, 0.7187], ["O", "1a", 0.8967, 0.7175, 0.0474], ["O", "1a", 0.9759, 0.9993, 0.7034]], "relaxed_in": "r²SCAN+U (U = 2.3 eV on Co, 2.5 eV on Fe and 1 eV on V)", "starting_structure": "a calculated one from the Materials Project"}, "values": {"electron_mass_mₑ": 6.6, "electron_masses_by_direction_mₑ": {"at 22° from a": 3.6, "at 22° from [10−1]": 9.6, "at 22° from [01−1]": 13}, "electron_density_of_states_mass_mₑ": 6.2, "effective_density_of_conduction_states_at_300_K_per_cm3": 3.8e+20, "conduction_bottom_at": "near k = (0.3, 0.38, 0.41)", "distance_to_the_next_conduction_band_of_its_spin_eV": 0.01, "distance_to_the_conduction_bottom_of_the_other_spin_eV": 0.06, "hole_mass_mₑ": 22, "hole_masses_by_direction_mₑ": {"at 4° from b": 14, "at 10° from c": 18, "normal to the bc plane": "over 50"}, "hole_density_of_states_mass_mₑ": 11, "effective_density_of_valence_states_at_300_K_per_cm3": 8.6e+20, "valence_top_at": "zone-boundary point k = (0.5, 0.5, 0.5)", "distance_to_the_next_valence_band_of_its_spin_eV": 1.09, "distance_to_the_valence_top_of_the_other_spin_eV": 1.32}, "ground_state": {"method": "r²SCAN+U", "program": "dft", "energy_above_hull_meV_per_atom": 11, "magnetic_order": "ferromagnetic", "kind_of_order_is_decided_in_this_method": false}, "notes_on_the_results": {"notes": ["Holes, whose edge lies at the zone-boundary point k = (0.5, 0.5, 0.5): 14.2 mₑ at 4° from b, 18.1 at 10° from c and 83 normal to the bc plane, with a harmonic mean of 21.8. Their density-of-states mass, that of one band with both spins which would hold as many carriers as all their valleys do, is 10.5 mₑ. At the edge's own wavevector, the next band of its spin lies 1.35 eV lower. Among the states within 0.1 eV of the edge, that vertical distance falls to about 1.09 eV. The other spin's edge lies about 1.32 eV lower.", "The remaining notes are on the crystal's structure and ground state.", "The crystal's structure is within 0.1 Å of space group C2.", "The crystal's relaxation began in space group C2 with 18 atoms in the primitive cell, and didn't keep that symmetry.", "The magnetic order is undecided, since the lowest states are too close to rank with confidence.", "The gap depends on the order: in r²SCAN+U and on the same k-points, another state, with opposed spins and no net moment, has a gap that is 0.05 eV wider."], "on_the_method": {"known_error": "We have no test on magnets or on bands as narrow as its electrons' and holes', whose masses depend strongly on the functional and the U, and whose real carriers often hop as small polarons."}}, "run_times": {"this_property": ["r²SCAN+U single point with band energies, 6 runs (18 atoms, 210 k-points, spin-polarised): from 63 s (bands at 106 k-points) to 2.1 min (bands at 198 k-points) on 16 vCPUs (AMD EPYC), summing to 9.7 min.", "BoltzTraP2, band interpolation and Boltzmann transport (18 atoms, 9 bands, 559 irreducible k-points): 10 s on 4 vCPUs (AMD EPYC).", "Together these used 2.6 vCPU-hours."]}}